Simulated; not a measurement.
{"formula": "CuMnHfSe4", "space_group": "Imma", "property": "plasma frequency and Fermi velocity", "method": {"name": "r²SCAN", "program": "The DFT code and BoltzTraP2 26.3.1", "known_error": "In our tests on 28 metals, its plasma frequencies missed the measured ones by 13% in the median and were mostly too high, most of all in the magnets Fe and FeSn, at 1.7 and 2.6 times the measured."}, "notes": ["BoltzTraP2 interpolated the bands from 1963 irreducible k-points. The sums over the Fermi surface are at 300 K, without spin–orbit coupling. The plasma frequency is Drude's, unscreened. All electrons are taken to have one mean free path λ, which isn't calculated. Correlations that make electrons heavier are left out.", "These are the figures of the magnetic order that is given, and can change much with that order.", "The remaining notes are on the crystal's structure and ground state.", "Without a U, r²SCAN can turn an insulating sulfide or selenide with moments into a metal, as r²SCAN did GaV₄S₈ in our tests, though most such metals had no gap in HSE06 either.", "r²SCAN can give a metal moments that are too large, or that the real one lacks, and can choose the wrong order."], "structure": {"cell": {"a": 7.581, "b": 7.627, "c": 10.73}, "sites": [["Cu", "4e", 0, 0.25, 0.6181], ["Mn", "4a", 0, 0, 0], ["Hf", "4c", 0.25, 0.25, 0.25], ["Se", "8h", 0, 0.004, 0.2469], ["Se", "8i", 0.236, 0.25, 0.0023]], "relaxed_in": "r²SCAN", "starting_structure": "a calculated one, made by putting other elements into a structure from the Materials Project or the Crystallography Open Database and relaxing it with the learned potential PET-OMat"}, "values": {"plasma_frequency_eV": 1.76, "rms_fermi_velocity_1e5_m_per_s": 2.99, "resistivity_times_mean_free_path_1e-16_ohm_m2": 50.7, "lowest_plasma_frequency_eV": 1.54, "highest_plasma_frequency_eV": 2.02, "resistivity_times_mean_free_path_along_best_axis_1e-16_ohm_m2": 42.7, "resistivity_times_mean_free_path_along_worst_axis_1e-16_ohm_m2": 64.2, "spin_polarisation_of_current_percent": 99}, "ground_state": {"method": "r²SCAN", "program": "dft", "energy_above_hull_meV_per_atom": 22, "magnetic_order": "ferromagnetic"}, "notes_on_the_results": {"notes": ["The plasma frequency is 2.02 eV along a, 1.70 along c and 1.54 along b, with a root mean square of 1.76.", "The resistivity times λ is 42.7 × 10⁻¹⁶ Ω m² along a, 49.5 along c and 64.2 along b, with a harmonic mean of 50.7.", "The mean plasma frequency is 1.76 eV for the majority spin and 0.12 eV for the minority spin, which add in squares. In these sums the two spins have 0.29 and 0.00 states per eV and atom. With one relaxation time, the current's spin polarisation is 99%, in favour of the majority spin."]}, "run_times": {"this_property": ["r²SCAN single point with band energies, 14 runs (14 atoms, 300 k-points, spin-polarised): from 28 s (bands at 46 k-points) to 2.0 min (bands at 320 k-points) on 16 vCPUs, summing to 20 min.", "BoltzTraP2, band interpolation and Boltzmann transport, 5 runs (14 atoms, 11 bands): from 4 s (46 irreducible k-points) to 24 s (1,963 irreducible k-points) on 4 vCPUs (AMD EPYC), summing to 44 s.", "Together these used 5.3 vCPU-hours."]}}